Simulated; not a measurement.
{"molecule": "SnH2F", "what": "The cross section and rate for the ionisation of fluorodihydridotin by electrons, with its polarisability, in the gas", "formula": "H2FSn", "about": "Each species is calculated as one molecule in vacuum, in its lowest form found. Molecules are chosen to fill series, and some have never been made.", "series": ["The ions of MH2F, in the gas", "The ions of SnFX2, in the gas", "The ions of SnH2X, in the gas", "The ions of SnHₙF, in the gas", "The ions of SnH₃₋ₙFₙ, in the gas", "The ions of SnH2Fₙ, in the gas"], "method": {"structure": "The lowest form found of the neutral, a doublet, from starts that the learned potential OrbMol-v2 proposed. It was relaxed in ωB97X-D3(BJ), in PySCF.", "cross_section": "The binary-encounter-Bethe (BEB) model of Kim and Rudd (Phys. Rev. A 50, 3954), a formula with no fitted constant, on the binding and kinetic energies of Hartree–Fock orbitals from PySCF 2.15.1. Those are in def2-TZVP. The level with the largest share (94%) of the orbital that ωB97X-D3(BJ)'s ion lacks is moved to ωB97M-V's vertical ionisation energy, as is any that lies above that, and the others keep Hartree–Fock's energies, which are often too deep. The rates depend strongly on those levels, so they're rougher than the peak. It's the total over all the ions that a collision gives, but leaves out excitation followed by autoionisation. Orbitals of like energies are listed together. Atoms beyond Ne have that basis uncontracted, and SBKJC core potentials, after Huo and Kim (Chem. Phys. Lett. 319, 576). Ionisation from those cores is left out.", "on_G₀W₀'s_levels": "The same sum, on ωB97X-D3(BJ)'s orbitals in that basis, with their binding energies from PySCF's G₀W₀ (density-fitted, by analytic continuation), and with no level moved. Each estimates a band of the photoelectron spectrum, without spin–orbit coupling, though beyond about 20 eV a real band often breaks up into satellites. Levels that DFT puts deeper than 40 eV only keep DFT's energies, and are marked so. A level's make-up is Löwdin's, in the free atoms' orbitals. Each spin has levels of its own, which only roughly stand for the ion's multiplets.", "dipole_and_polarisability": "ωB97M-V without its VV10 term, in PySCF, with all electrons in x2c-TZVPPall and diffuse functions. The polarisability is the electronic part alone, from the dipole in small static fields."}, "checks_against_measurements": ["On 13 measured peak cross sections of main-group molecules (etchants, CO2 and halides of Si, Ga, Ge and Sn), BEB on Hartree–Fock's levels is off by a mean of 1.54 Å² (20.6%), and it misses the limits that were set beforehand (20% in values, 50% in their differences, and 85% of those with the right sign). Its mean signed error is -9.8%, and its largest is 3.71 Å². Its differences between related molecules are 38% off, and 10 of the 11 that are clearly not zero have the right sign. On those 13, BEB on G₀W₀'s levels is off by 22.7%, and misses the limits too. On 7 more (alcohols, oxides of nitrogen and C2H2), which are too few to judge, the two are off by 12.5% and 20.6%, or 16.1% and 19.5% with a rough value for SiMe4.", "The rates, and the cross sections away from the peak, aren't checked.", "On 240 measured photoelectron bands up to 20 eV, of 50 small closed-shell molecules with no metal (matched in order), G₀W₀ is off by a mean of 0.24 eV (1.6%) and at most 1.0 eV, which passes the limit of 3% that was set beforehand. On 58 measured first bands of closed shells, many with heavy atoms, G₀W₀ is off by a mean of 0.15 eV (1.3%) and at most 0.5 eV, which passes the limit of 3% that was set beforehand. Radicals' aren't checked.", "On 16 measured polarisabilities (of hydrides, halides, three metallocenes and OsO4), ωB97M-V is off by a mean of 0.31 Å³ (3.6%), which passes the limit of 6% that was set beforehand, as do its trends. It had no case like this one, so this counts as unchecked."], "vertical_ionisation_energy_eV": {"ωB97M-V": 9.03, "PBE0-D3(BJ)": 9.06, "r²SCAN-D4": 9.1, "B2GP-PLYP-D3(BJ)": 9.05, "CCSD(T)": 9.01}, "Hartree–Fock_orbitals_[binding_eV,kinetic_eV,electrons]": [[9.6, 14.4, 1, "moved to the ionisation energy"], [12.2, 16.2, 1], [13.0, 17.7, 1], [14.8, 42.5, 1], [15.4, 54.5, 1], [15.9, 78.6, 2], [16.2, 77.0, 2], [18.3, 41.8, 1], [19.1, 32.1, 1], [40.7, 104.2, 2], [713.6, 1013.5, 2]], "BEB_cross_section_Å²": {"10 eV": 0.125, "12 eV": 0.381, "15 eV": 0.948, "20 eV": 2.14, "30 eV": 3.87, "50 eV": 5.11, "70 eV": 5.35, "100 eV": 5.18, "200 eV": 4.12, "500 eV": 2.45, "1000 eV": 1.49}, "its_peak": {"eV": 72, "Å²": 5.35}, "BEB_rate_coefficient_for_Maxwellian_electrons_m³_per_s": {"kT = 2 eV": {"value": 2e-16, "with_the_methods'_highest_and_lowest_ionisation_energies": [1.9e-16, 2e-16]}, "kT = 3 eV": {"value": 1.4e-15, "with_the_methods'_highest_and_lowest_ionisation_energies": [1.4e-15, 1.4e-15]}, "kT = 5 eV": {"value": 8.1e-15, "with_the_methods'_highest_and_lowest_ionisation_energies": [8e-15, 8.2e-15]}, "kT = 10 eV": {"value": 4e-14, "with_the_methods'_highest_and_lowest_ionisation_energies": [3.9e-14, 4e-14]}}, "on_G₀W₀'s_levels": {"G₀W₀_levels_[binding_eV,kinetic_eV,electrons,make-up]": [[9.2, 17.3, 1, "57% Sn 5p"], [11.9, 26.9, 1, "55% H 1s, 24% Sn 5p"], [12.4, 32.4, 1, "53% H 1s, 26% F 2p"], [13.8, 76.2, 2, "90% F 2p"], [13.9, 60.5, 1, "68% F 2p"], [14.2, 65.4, 3, "75% F 2p"], [17.0, 26.8, 1, "44% Sn 5s, 26% H 1s"], [17.6, 22.7, 1, "50% Sn 5s, 27% H 1s"], [34.8, 104.7, 2, "91% F 2s"], [672.1, 1012.9, 2, "100% F 1s", "DFT's"]], "BEB_cross_section_Å²": {"10 eV": 0.0859, "12 eV": 0.315, "15 eV": 0.951, "20 eV": 2.3, "30 eV": 4.14, "50 eV": 5.51, "70 eV": 5.79, "100 eV": 5.63, "200 eV": 4.51, "500 eV": 2.68, "1000 eV": 1.63}, "its_peak": {"eV": 73, "Å²": 5.8}, "BEB_rate_coefficient_for_Maxwellian_electrons_m³_per_s": {"kT = 2 eV": 1.8e-16, "kT = 3 eV": 1.4e-15, "kT = 5 eV": 8.4e-15, "kT = 10 eV": 4.2e-14}, "agreement": "Its first level, at 9.23 eV, is 2% above ωB97M-V's vertical ionisation energy. Its peak is 8% above that on Hartree–Fock's levels, and its rate at kT = 3 eV is 3% below theirs."}, "in_ωB97M-V": {"dipole_moment_D": 2.76, "mean_polarisability_Å³": 6.31}, "atoms_in_ωB97X-D3(BJ)_Å": "Sn 0.000 0.000 0.000; H 1.268 -0.983 -0.615; H 0.477 1.629 0.266; F -0.272 -0.684 1.789", "run_times": ["ωB97X-D3(BJ) relaxations of a neutral species, with its vibrations, and its single points in four functionals and with spin–orbit coupling, and its ions at that structure, its Hartree–Fock orbitals and its dipole in small fields, in PySCF (4 atoms): 106 s on 4 vCPUs (Intel Xeon).", "ωB97X-D3(BJ) single points of a neutral and its cation, with the neutral's Hartree–Fock orbitals and G0W0 levels, in PySCF (4 atoms): 18 s on 4 vCPUs (Intel Xeon)."]}